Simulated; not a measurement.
{"formula": "TlCu2TcCl8", "space_group": "P-1", "property": "relaxed structure and formation energy", "method": {"name": "r²SCAN+rVV10", "program": "our DFT code"}, "notes": ["A learned potential took the relaxation's first steps, and DFT finished it. No distortion of lower symmetry was looked for, except any that an order of spins or orbitals brings, so the crystal may be unstable against one.", "The values with spin–orbit coupling rest on a further run, with no atom moved and the spins started along c. All the others leave it out. In our tests on six compounds, our DFT code and VASP differed by 0.01 eV per atom on average in the coupling's effect on the formation energy.", "The hull is built from a list of measured and predicted phases of these elements, in the same method. Most of those were relaxed by a learned potential and then loosely by DFT, which in a few left the potential's cell as it was.", "In our tests the cohesive energies of 22 transition metals missed by 0.4 eV per atom on average, and a compound carries its elements' errors in proportion.", "Without spin–orbit coupling, which lowers free atoms of Tl, Pb, Bi and Po, the cohesive energy is too high.", "The density takes Tc's mass number as 98.", "A label such as Cl1 counts that element's sites, in the structure's order.", "The formation energy is relative to hcp Tl, fcc Cu, hcp Tc and Cl₂ molecules.", "Our list of phases has no other structure of this formula, so none was compared.", "r²SCAN binds monovalent Cu in halides too weakly against divalent Cu and the metal, by 0.3 to 0.5 eV for each Cu atom in our tests against measurement. So it makes the real CuCl, CuBr and CuI unstable, and halides with less Cu too stable.", "Technetium has no stable isotope, so this crystal is radioactive.", "Its gap is called direct or indirect in the zone of the magnetic cell, which is twice as large as the crystal's primitive cell and folds its bands.", "Without a U, the gap in r²SCAN+rVV10 of a compound with moments on an open d shell can be several times too narrow.", "r²SCAN+rVV10 can choose the wrong magnetic order, or give one to a crystal that really has none."], "values": {"formation_energy_eV_per_atom": -0.957, "energy_above_hull_meV_per_atom": 41, "cohesive_energy_eV_per_atom": 3.27, "band_gap_eV": 0.37, "gap_is_direct": true, "least_direct_gap_eV": 0.37, "density_g_per_cm3": 4.04, "volume_Å3_per_atom": 24.43, "magnetic_order": "antiferromagnetic", "kind_of_order_is_decided_in_this_method": true, "net_moment_μB_per_formula_unit": 0.0, "formation_energy_with_spin_orbit_eV_per_atom": -0.941, "band_gap_with_spin_orbit_eV": 0.37, "dimensions_of_bonding": 3, "is_polar": false, "nearest_neighbours_Å": {"Cu–Cl": 2.22, "Tc–Cl": 2.33, "Tl–Cl": 3.12}, "neighbours": {"Tl": "8 Cl at 3.12 to 3.47 Å [2 more Cl at 3.94 Å]", "Cu": "4 Cl at 2.22 to 2.44 Å [CuCl₄, with angles of 96 to 148°]", "Tc": "6 Cl (2 at 2.33, 2 at 2.37 and 2 at 2.39 Å) [TcCl₆ octahedron]", "Cl1": "1 Tc at 2.39 Å, 1 Cu at 2.44 Å (Tc–Cl–Cu 118°) and 1 Tl at 3.39 Å", "Cl2": "1 Tc at 2.33 Å and 1 Tl at 3.12 Å (Tc–Cl–Tl 107°)", "Cl3": "1 Cu at 2.24 Å and 1 Tc at 2.37 Å (Cu–Cl–Tc 105°)", "Cl4": "2 Cu at 2.22 and 2.29 Å (84° apart) and 2 Tl at 3.30 and 3.47 Å"}, "shortest_distances_of_other_pairs_Å": {"Cu–Cu": 3.02, "Cu–Tc": 3.66}, "lowest_mixture_of_other_formulas": [{"formula": "Cu2TcCl6", "space_group": "R-3", "share_of_atoms": 0.375, "formation_energy_eV_per_atom": -0.891, "structure_is_from": "our own calculations"}, {"formula": "Tl2TcCl6", "space_group": "Fm-3m", "share_of_atoms": 0.375, "formation_energy_eV_per_atom": -1.236, "structure_is_from": "Alexandria"}, {"formula": "CuCl2", "space_group": "C2/m", "share_of_atoms": 0.25, "formation_energy_eV_per_atom": -0.804, "structure_is_from": "the Materials Project"}], "energy_above_that_mixture_meV_per_atom": 41}, "structure": {"cell": {"a": 5.975, "b": 6.436, "c": 8.052, "alpha": 73.9, "beta": 80.59, "gamma": 84.91}, "sites": [["Tl", "1a", 0, 0, 0], ["Cu", "2i", 0.4826, 0.5204, 0.8111], ["Tc", "1g", 0, 0.5, 0.5], ["Cl", "2i", 0.085, 0.5224, 0.7743], ["Cl", "2i", 0.167, 0.8295, 0.3639], ["Cl", "2i", 0.3506, 0.3051, 0.4558], ["Cl", "2i", 0.5147, 0.7679, 0.9614]], "relaxed_in": "r²SCAN+rVV10", "before_relaxation": {"source": "a calculated one from the Alexandria database", "space_group": "P-1", "cell": {"a": 6.17, "b": 6.916, "c": 8.402, "alpha": 70.67, "beta": 83.04, "gamma": 85.3}, "sites": [["Tl", "1a", 0, 0, 0], ["Cu", "2i", 0.4858, 0.5196, 0.816], ["Tc", "1g", 0, 0.5, 0.5], ["Cl", "2i", 0.1138, 0.4859, 0.7666], ["Cl", "2i", 0.1542, 0.8194, 0.37], ["Cl", "2i", 0.3355, 0.3254, 0.4401], ["Cl", "2i", 0.4816, 0.7603, 0.955]]}}, "notes_on_the_results": {"notes": ["Through its 8 Cl, Tl shares edges with 2 Tl, 2 Cu and 2 Tc, and corners with 6 Cu. Through its 4 Cl, Cu shares edges with 1 Tl and 1 Cu, and corners with 3 Tl and 2 Tc. Through its 6 Cl, Tc shares edges with 2 Tl, and corners with 4 Cu.", "Spin–orbit coupling changes the gap by at most a third, and on average narrows the direct gaps by under a third of the least one, so the bands are taken not to be inverted by it."], "on_the_method": {"known_error": "On compounds with a large volume per atom in our tests, it missed measured formation enthalpies by 0.06 eV per atom and volumes by 1.7% on average. Its competing phases and elements may have used any of our builds. Put on one zero, their energies agreed within 0.13 meV per atom in nine of ten, but about one magnetic run in fifty ended in another state."}}, "run_times": {"relaxation_and_ground_state": ["The learned potential PET-MAD, first guess at the structure, which DFT may not use (12 atoms): 17 s on 4 vCPUs (AMD EPYC).", "Our DFT code, r²SCAN+rVV10 single point, 32 runs: from 8 s (12 atoms, 36 k-points, spin-polarised) to 54 s (12 atoms, 192 k-points, spin-polarised) on 16 vCPUs, summing to 9.7 min.", "Our DFT code, r²SCAN+rVV10 relaxation, 5 runs (spin-polarised): from 53 s (12 atoms, 72 k-points, 8 steps) to 2.9 min (24 atoms, 180 k-points, 5 steps) on 16 vCPUs (Intel Xeon), summing to 9.3 min.", "Our DFT code, r²SCAN+rVV10 single point (12 atoms, 75 k-points, spin-polarised, light settings): 47 s on 16 vCPUs (Intel Xeon).", "Our DFT code, r²SCAN+rVV10 single point with band energies, 4 runs (24 atoms, spin-polarised): from 32 s (3×3×3 k-mesh, bands at 12 k-points) to 2.8 min (180 k-points, bands at 155 k-points) on 16 vCPUs (Intel Xeon), summing to 7.8 min.", "Our DFT code, r²SCAN+rVV10+SOC single point with band energies, 2 runs (24 atoms, 3×3×3 k-mesh): 1.8 min (bands at 12 k-points) and 2.0 min (with a search for the band edges over many further k-points) on 16 vCPUs (Intel Xeon).", "Together these used 8.4 vCPU-hours."]}}